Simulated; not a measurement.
{"formula": "CsPbVS4", "space_group": "P2_1/m", "property": "electric field gradients and quadrupole couplings", "method": {"name": "r²SCAN+rVV10", "program": "dft", "known_error": "In our tests on 74 crystals, 83 quadrupole couplings of various elements lay typically 10% from the measured ones, and within 25% four times in five, though small ones can be far off."}, "notes": ["The gradients are for atoms at rest. Vzz is the tensor's principal value of largest size. A coupling is the size of eQVzz/h, for the isotope's tabulated quadrupole moment Q (Stone, IAEA, INDC(NDS)-0833, 2021). A site's number counts its element's sites in the structure's order.", "Spin–orbit coupling is left out, which can move the gradients at and beside Pb. In our tests it moved some heavy elements' by next to nothing, and Bi's in Bi₂Se₃ by over half.", "We haven't compared a gradient at Pb with measurement, so the known error doesn't cover it."], "caution": "Some of these results are doubtful; see the notes after them.", "structure": {"cell": {"a": 6.702, "b": 6.858, "c": 9.245, "beta": 108.19}, "sites": [["Cs", "2e", 0.2172, 0.25, 0.4303], ["Pb", "2e", 0.255, 0.25, 0.9502], ["V", "2e", 0.6958, 0.25, 0.8221], ["S", "2e", 0.8882, 0.25, 0.6749], ["S", "2e", 0.891, 0.25, 0.0543], ["S", "4f", 0.5077, 0.5005, 0.2151]], "relaxed_in": "r²SCAN+rVV10", "starting_structure": "a calculated one from the Alexandria database"}, "values": {"sites": {"Cs": {"Vzz_1e21_V_per_m2": 4.03, "asymmetry": 0.34, "isotope": "133Cs", "quadrupole_coupling_size_MHz": 0.335, "highest_NQR_line_MHz": 0.071}, "Pb": {"Vzz_1e21_V_per_m2": 19.3, "asymmetry": 0.43}, "V": {"Vzz_1e21_V_per_m2": -1.45, "asymmetry": 0.32, "Vzz_axis": "at 80° to its shortest bond (to S)", "isotope": "51V", "quadrupole_coupling_size_MHz": 1.82, "highest_NQR_line_MHz": 0.386}, "S1": {"Vzz_1e21_V_per_m2": 3.41, "asymmetry": 0.28, "isotope": "33S", "quadrupole_coupling_size_MHz": 5.72, "highest_NQR_line_MHz": 2.9}, "S2": {"Vzz_1e21_V_per_m2": 2.92, "asymmetry": 0.25, "isotope": "33S", "quadrupole_coupling_size_MHz": 4.91, "highest_NQR_line_MHz": 2.48}, "S3": {"Vzz_1e21_V_per_m2": 1.37, "asymmetry": 0.85, "isotope": "33S", "quadrupole_coupling_size_MHz": 2.3, "highest_NQR_line_MHz": 1.28}}}, "ground_state": {"method": "r²SCAN+rVV10", "program": "dft", "energy_above_hull_meV_per_atom": 0, "magnetic_order": "none"}, "notes_on_the_results": {"notes": ["By Löwdin's projections, V's d orbitals hold 3.71 electrons, and dxy + dx²−y² − (dxz + dyz)/2 − dz² is −0.05, with z along the axis of Vzz. These counts move charge from anions to cations, so they compare only between sites with like neighbours, and to about 0.03 electron. A positive imbalance makes Vzz more positive, but uneven p orbitals, which aren't counted, often outweigh it.", "Where the asymmetry is near 1, Vzz's sign and axis say little.", "The remaining notes are on the crystal's structure and ground state.", "Spin–orbit coupling narrows the gap in r²SCAN+rVV10 little, if at all. In our tests on such compounds of Pb, Bi or Po, that gap was typically 20 to 30% narrower than HSE06's, which may itself be too wide."]}, "run_times": {"this_property": ["r²SCAN+rVV10 single point with electric field gradients (14 atoms, 96 k-points): 29 s on 16 vCPUs (Intel Xeon).", "r²SCAN+rVV10 single point (14 atoms, 96 k-points): 21 s on 16 vCPUs (Intel Xeon).", "Together these used 13 vCPU-minutes."]}}